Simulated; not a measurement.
{"formula": "Cs2CdGe3S8", "space_group": "P2_12_12_1", "property": "the gap in a hybrid whose exact exchange follows the crystal's screening at every distance", "method": {"name": "a range-separated dielectric-dependent hybrid, starting from the crystal as relaxed in r²SCAN+rVV10", "program": "dft", "run_in": "DD-RSH-CAM with r²SCAN's spin–orbit coupling", "in_general": "DD-RSH-CAM (Chen et al., 2018, Phys. Rev. Materials 2, 073803) has full exact exchange at short range, and at long range a share 1/ε∞, by r²SCAN. Elements beyond Ni bring spin–orbit coupling, except beside some lanthanides. Zero-point motion is omitted. On 37 semiconductors without O or Cu, at measured cells, its mean error was 0.16 eV, and plain HSE06's 0.22. Many oxides' gaps are 0.5 to 1 eV too wide. The DFT code gives the permittivity, the screening and the levels. Our own scripts fit the range, and find the band edges, taking levels between the k-mesh's points from a like hybrid of shorter range."}, "caution": "Some of these results are doubtful; see the notes after them.", "values": {"band_gap_by_DD-RSH-CAM_in_eV": 4.39, "excess_of_the_least_direct_gap_over_the_band_gap_by_DD-RSH-CAM_in_eV": null, "electronic_permittivity_by_r²SCAN": 4.3, "inverse_range_of_the_screening_in_Å⁻¹": 1.2}, "structure": {"cell": {"a": 7.422, "b": 12.317, "c": 17.122}, "sites": [["Cs", "4a", 0.2314, 0.1901, 0.3485], ["Cs", "4a", 0.2466, 0.1273, 0.9469], ["Cd", "4a", 0.026, 1, 0.6527], ["Ge", "4a", 0.0258, 0.5291, 0.3455], ["Ge", "4a", 0.2339, 0.5503, 0.6762], ["Ge", "4a", 0.2398, 0.5582, 0.017], ["S", "4a", 0.0025, 0.1216, 0.7713], ["S", "4a", 0.0056, 0.4186, 0.2383], ["S", "4a", 0.0088, 0.1201, 0.5319], ["S", "4a", 0.0095, 0.4094, 0.4477], ["S", "4a", 0.2137, 0.1309, 0.1506], ["S", "4a", 0.2153, 0.3744, 0.6377], ["S", "4a", 0.2317, 0.382, 0.0539], ["S", "4a", 0.2369, 0.3696, 0.8428]], "relaxed_in": "r²SCAN+rVV10", "starting_structure": "a measured one from the Crystallography Open Database"}, "notes_on_the_results": {"notes": ["The DFT code calculated the crystal as relaxed in r²SCAN+rVV10, with no atom moved, and made its orbitals self-consistent in the dielectric-dependent hybrid DD-RSH-CAM. Here its share of exact exchange falls from 100% at short range to 23.3% at long range, and the rest is PBE's. The share is half way down when two electrons are 0.40 Å apart.", "The share at long range is the inverse of the electronic permittivity, which by perturbation theory in r²SCAN is 4.30, the mean of the principal values 3.80, 4.30 and 4.80.", "The inverse range, μ = 1.20 Å⁻¹, is fitted to the screening, as calculated at 3522 wavevectors in the random-phase approximation on r²SCAN's bands.", "Band gap in DD-RSH-CAM, with r²SCAN's change from spin–orbit coupling: 4.39 eV. Without the coupling the band gap is 4.39 eV, direct, at Γ.", "The hybrid's own run with the coupling didn't finish, so the change that the coupling makes is r²SCAN's. Where that change is large, the gap may be up to 0.2 eV too wide. Whether it is direct with the coupling isn't known."], "on_the_method": {"caveats": ["The hybrid's own run with the coupling didn't finish, so the change that the coupling makes is r²SCAN's. Where that change is large, the gap may be up to 0.2 eV too wide."]}}, "run_times": {"this_calculation": ["r²SCAN DFPT permittivity and Born charges with their ground state (56 atoms, 12 k-points, further k-points of its own for the field's response): 4.0 min on 16 vCPUs (AMD EPYC).", "RPA@r²SCAN dielectric matrix at one q-point with its ground state (56 atoms, 2 k-points, 6,530 empty bands, 100 eV screening cutoff): 42 min on 16 vCPUs (AMD EPYC).", "DD-RSH-CAM single point (56 atoms, 4 k-points): 4.4 min on 32 vCPUs (AMD EPYC).", "DD-RSH-CAM's screened stand-in single point with band energies (56 atoms, 4 k-points, bands at 8 k-points): 85 min on 32 vCPUs (AMD EPYC).", "r²SCAN+SOC single point with band energies (56 atoms, 4 k-points, with a search for the band edges over many further k-points): 2.0 min on 16 vCPUs (AMD EPYC).", "The DFT code, check of an input that wasn't run, unfinished: 34 s on 32 vCPUs (AMD EPYC).", "r²SCAN single point, 2 runs (56 atoms): 15 s (8 k-points) and 37 s (45 k-points) on 16 vCPUs (AMD EPYC).", "r²SCAN single point with band energies, 2 runs (56 atoms, 8 k-points): 45 s (bands at 15 k-points) and 48 s (bands at 28 k-points) on 16 vCPUs (AMD EPYC).", "Together these used 62 vCPU-hours."]}}